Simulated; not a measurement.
{"formula": "V2IrSi", "space_group": "Immm", "property": "optical response and colour of a metal", "method": {"name": "r²SCAN", "program": "dft", "known_error": "In our tests on 21 metals, its reflectance near 633 nm missed the measured one by 4 percentage points in the median, but by 19 to 28 in copper, TiN and AuAl₂, and in an earlier test by 38 in VN."}, "notes": ["The spectrum is that of independent particles, without local fields or spin–orbit coupling. The free electrons' damping isn't calculated, but taken as 0.1 eV. The transitions between bands are smeared by 0.1 eV, and their lifetimes, which would smooth peaks and dips, are left out.", "A reflectance is a flat surface's at normal incidence, and the colour is that of its mirror reflection in daylight. They and ε are means over polarisations. The film is free-standing and has that mean ε, and the sunlight is AM1.5G. The sphere is far smaller than the wavelength, and a value for a range is a mean over photon energy.", "The lowest plasmon is taken as the first energy at which ε₁ rises through zero with an ε₂ under 2, or under 5 if that zero is sharp. The strongest peak of energy loss can lie far higher. Over 8 eV ε₁ often grazes zero, so the plasmon can be many eV wide, and another zero could have counted. Its energy hasn't been tested against measurement."], "values": {"unscreened_plasma_energy_of_free_electrons_eV": 4.8, "least_unscreened_plasma_energy_over_polarisations_eV": 3.04, "polarisation_of_plasmon_and_onset": "along b", "lowest_plasmon_eV": 21.32, "interband_onset_eV": null, "reflectance_percent": {"450 nm": 56, "550 nm": 55, "633 nm": 57, "650 nm": 57}, "permittivity_at_633_nm": {"ε1": 5.1, "ε2": 25}, "interband_ε2": {"0.5 eV": 46, "0.75 eV": 28, "1 eV": 31, "1.25 eV": 32, "1.5 eV": 30, "2 eV": 24, "3 eV": 21, "5 eV": 14}, "colour_CIELAB": {"L*": 79, "a*": 1, "b*": 0, "C*": 1}, "sunlight_absorbed_by_an_opaque_piece_percent": 42, "daylight_through_a_10_nm_film_percent": 18, "width_of_hyperbolic_range_eV": 0.0, "absorption_of_a_small_sphere_in_water_um2_per_um3": {"400 to 700 nm": 10, "700 to 1350 nm": 3.6}, "mean_interband_ε2_from_800_to_2500_nm": 32}, "structure": {"cell": {"a": 3.013, "b": 4.006, "c": 8.508}, "sites": [["V", "4i", 0, 0, 0.2523], ["Ir", "2b", 0, 0.5, 0.5], ["Si", "2d", 0.5, 0, 0.5]], "relaxed_in": "r²SCAN", "starting_structure": "a calculated one from the Alexandria database"}, "ground_state": {"method": "r²SCAN", "program": "dft", "energy_above_hull_meV_per_atom": 100, "magnetic_order": "none"}, "notes_on_the_results": {"notes": ["The free electrons' plasma energy is 4.80 eV (5.2 along a, 5.7 along b and 3.0 along c). The plasmon is given for light polarised along b, where the crystal conducts best. That polarisation's ε₁ first rises through zero at 0.94 eV, but with an ε₂ of 28 that is too damped to count as a plasmon. The lowest zero that is sharp, or has little loss, is the plasmon at 21.32 eV.", "For light polarised along b, the ε₂ of the transitions between bands is already over 1 at 0.3 eV, the lowest energy that is looked at, so no onset is given. A clear window, in which it stays under 1 just above the plasmon, is looked for only where the plasmon lies under 5 eV.", "At 633 nm, by axis, ε is −5.1 + 25i along a, 1.8 + 28i along b and 19 + 22i along c. Depending on the polarisation, it reflects 61% along a, 58% along b and 51% along c, a contrast of 10 points.", "The absorption of a small sphere of it in water has no strong, clear peak between 0.5 and 5 eV, but rises to 37 μm² per μm³ by 5 eV. The sphere's plasmon needs ε₁ near −3.5 and a small ε₂.", "From 5.87 eV to 7.86 eV, ε₁ is negative for one polarisation and positive for another, and that is the widest of several such stretches. But to count as hyperbolic it has to be larger in size than ε₂ in both, and no such range is 0.05 eV wide. Within that stretch it comes nearest at 6.12 eV, where ε is −6.7 + 8.7i along a, −4.3 + 8.6i along b and 1.8 + 7.2i along c."]}, "run_times": {"this_property": ["r²SCAN single point with independent-particle optics (4 atoms, 1,125 k-points, 56 bands, k·p interpolation between the k-points): 45 s on 4 vCPUs (AMD EPYC)."]}}